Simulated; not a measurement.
{"formula": "Sn2GeBr6", "space_group": "P-3m1", "property": "effective masses", "method": {"name": "r²SCAN+rVV10 without spin–orbit coupling or phonons, as the bare bands' conductivity masses, averaged over each edge's carriers at 300 K", "program": "The DFT code and BoltzTraP2 26.3.1", "known_error": "We have no test on bands as narrow as its holes', whose masses depend strongly on the functional, and whose real carriers often hop as small polarons, while in our tests the electrons' masses of 12 semiconductors were 8% off HSE06's."}, "notes": ["A carrier's mass is the harmonic mean over directions.", "The distance to the next band is the least at one k-point, among the states within 0.1 eV of the edge.", "Spin–orbit coupling on its heavy atoms can change the masses markedly.", "Values are capped at 50 mₑ. A heavier mass is only rough, and the interpolation's noise can make it far too light.", "The remaining notes are on the crystal's structure and ground state.", "The gap of a halide in r²SCAN+rVV10 is typically 25 to 35% too narrow, by our tests."], "structure": {"cell": {"a": 4.184, "c": 19.142}, "sites": [["Sn", "2d", "1/3", "2/3", 0.3293], ["Ge", "1a", 0, 0, 0], ["Br", "2c", 0, 0, 0.2383], ["Br", "2d", "1/3", "2/3", 0.079], ["Br", "2d", "1/3", "2/3", 0.5797]], "relaxed_in": "r²SCAN+rVV10", "starting_structure": "a calculated one from the Open Quantum Materials Database"}, "values": {"electron_mass_mₑ": 0.52, "electron_masses_by_direction_mₑ": {"in the ab plane": 0.34, "along c": "over 50"}, "electron_density_of_states_mass_mₑ": 0.77, "effective_density_of_conduction_states_at_300_K_per_cm3": 1.7e+19, "conduction_bottom_at": "A", "distance_to_the_next_conduction_band_eV": 0.53, "hole_mass_mₑ": 3.4, "hole_masses_by_direction_mₑ": {"in the ab plane": 2.9, "along c": 5.0}, "hole_density_of_states_mass_mₑ": 5.0, "effective_density_of_valence_states_at_300_K_per_cm3": 2.8e+20, "valence_top_at": "A", "distance_to_the_next_valence_band_eV": 0.05}, "ground_state": {"method": "r²SCAN+rVV10", "program": "dft", "energy_above_hull_meV_per_atom": 51, "magnetic_order": "none"}, "notes_on_the_results": {"notes": ["Electrons, whose edge lies at A: 0.34 mₑ in the ab plane and 160 along c, with a harmonic mean of 0.52. Their density-of-states mass, with all bands and valleys, is 0.77 mₑ. At the edge's own wavevector, the next band lies 0.55 eV higher. Among the states within 0.1 eV of the edge, that vertical distance falls to about 0.53 eV."]}, "run_times": {"this_property": ["r²SCAN+rVV10 single point with band energies, 3 runs (9 atoms, 36 k-points): from 10 s (bands at 1 k-point) to 24 s (bands at 41 k-points) on 4 vCPUs (Intel Xeon), summing to 45 s.", "r²SCAN+rVV10 single point with band energies, 4 runs (9 atoms, 36 k-points): from 7 s (bands at 320 k-points) to 20 s (bands at 165 k-points) on 16 vCPUs, summing to 57 s.", "BoltzTraP2, band interpolation and Boltzmann transport (9 atoms, 4 bands, 465 irreducible k-points): 14 s on 4 vCPUs (Intel Xeon).", "Together these used 19 vCPU-minutes."]}}